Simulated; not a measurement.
{"formula": "Li8AuCd3", "space_group": "Cm", "property": "relaxed structure and formation energy", "method": {"name": "r²SCAN", "program": "dft", "known_error": "On alloys and other crystals with few anions or none in our tests, it missed measured formation enthalpies by 0.05 eV per atom and volumes by 1.5% on average. Its competing phases and elements may have used any of our builds. Put on one zero, their energies agreed within 0.13 meV per atom in nine of ten, but about one magnetic run in fifty ended in another state."}, "notes": ["DFT took every step of the relaxation. No distortion of lower symmetry was looked for, except any that an order of spins or orbitals brings, so the crystal may be unstable against one.", "The values with spin–orbit coupling rest on a further run, with no atom moved. All the others leave it out.", "The hull is built from a list of measured and predicted phases of these elements, in the same method. Most of those were relaxed by a learned potential and then loosely by DFT, which in a few left the potential's cell as it was.", "In our tests the cohesive energies of 22 transition metals missed by 0.4 eV per atom on average, and a compound carries its elements' errors in proportion.", "The states at the Fermi level are averaged over about 0.1 eV.", "A label such as Li1 counts that element's sites, in the structure's order.", "The formation energy is relative to bcc Li, fcc Au and hcp Cd.", "Our list of phases has no other structure of this formula, so none was compared."], "caution": "Some of these results are doubtful; see the notes after them.", "structure": {"cell": {"a": 8.277, "b": 8.486, "c": 6.306, "beta": 109.16}, "sites": [["Li", "2a", 0, 0, 0], ["Li", "2a", 0.1604, 0, 0.6408], ["Li", "2a", 0.4795, 0, 0.0043], ["Li", "2a", 0.6444, 0, 0.6605], ["Li", "4b", 0.0708, 0.2524, 0.3308], ["Li", "4b", 0.2419, 0.2415, 0.0119], ["Au", "2a", 0.3206, 0, 0.3211], ["Cd", "2a", 0.8189, 0, 0.3225], ["Cd", "4b", 0.4061, 0.2493, 0.6683]], "relaxed_in": "r²SCAN", "before_relaxation": {"source": "a calculated one from the Alexandria database", "space_group": "Cm", "cell": {"a": 8.243, "b": 8.572, "c": 6.35, "beta": 109.19}, "sites": [["Li", "2a", 0, 0, 0], ["Li", "2a", 0.1615, 0, 0.6416], ["Li", "2a", 0.4803, 0, 0.0026], ["Li", "2a", 0.6452, 0, 0.6611], ["Li", "4b", 0.0712, 0.2521, 0.3304], ["Li", "4b", 0.2426, 0.2415, 0.0109], ["Au", "2a", 0.3221, 0, 0.318], ["Cd", "2a", 0.8189, 0, 0.3184], ["Cd", "4b", 0.4074, 0.2502, 0.6727]]}}, "values": {"formation_energy_eV_per_atom": -0.262, "energy_above_hull_meV_per_atom": 15, "cohesive_energy_eV_per_atom": 1.87, "band_gap_eV": 0.0, "states_at_fermi_level_per_eV_per_atom": 0.35, "unenhanced_sommerfeld_coefficient_mJ_per_K2_per_mol_of_atoms": 0.83, "density_g_per_cm3": 4.68, "volume_Å3_per_atom": 17.43, "magnetic_order": "none", "formation_energy_with_spin_orbit_eV_per_atom": -0.264, "band_gap_with_spin_orbit_eV": 0.0, "states_at_fermi_level_with_spin_orbit_per_eV_per_atom": 0.35, "dimensions_of_bonding": 3, "is_polar": true, "nearest_neighbours_Å": {"Li–Au": 2.73, "Li–Li": 2.8, "Li–Cd": 2.87}, "neighbours": {"Li1, Li3 and Li6": "1 Au at 2.73 to 2.76 Å, 8 Li at 2.80 to 3.08 Å and 3 Cd at 2.87 to 2.91 Å [cuboctahedron]", "Li2 and Li4": "1 Au at 2.75 to 2.83 Å, 6 Li at 2.83 to 3.03 Å and 5 Cd at 2.88 to 3.04 Å [cuboctahedron]", "Li5": "6 Li at 2.80 to 2.91 Å, 4 Cd at 2.88 to 2.98 Å and 2 Au at 2.94 and 2.99 Å [cuboctahedron]", "Au": "10 Li at 2.73 to 2.99 Å and 2 Cd at 2.96 Å [cuboctahedron]", "Cd1": "10 Li at 2.87 to 2.98 Å and 2 Cd at 2.96 Å [cuboctahedron]", "Cd2": "10 Li at 2.88 to 3.04 Å, 1 Au at 2.96 Å and 1 Cd at 2.96 Å [cuboctahedron]"}, "lowest_mixture_of_other_formulas": [{"formula": "Li5Cd4", "space_group": "P-3m1", "share_of_atoms": 0.375, "formation_energy_eV_per_atom": -0.244, "structure_is_from": "Alexandria"}, {"formula": "Li3Au", "space_group": "Pmmn", "share_of_atoms": 0.333, "formation_energy_eV_per_atom": -0.393, "structure_is_from": "Alexandria"}, {"formula": "Li5Cd2", "space_group": "C2/m", "share_of_atoms": 0.292, "formation_energy_eV_per_atom": -0.187, "structure_is_from": "Alexandria"}], "energy_above_that_mixture_meV_per_atom": 15}, "notes_on_the_results": {"notes": ["Started from a learned potential's guess instead, DFT relaxes the crystal into another form, which isn't clearly lower.", "The Li₃Au in the mixture lies 4 meV per atom below a measured form, which is in space group Fm-3m (COD 1510223).", "The relaxed crystal is itself among the listed phases, one from Alexandria.", "No lower state came from starting with parallel spins."]}, "run_times": {"relaxation_and_ground_state": ["The learned potential PET-MAD, first guess at the structure, which DFT may not use (12 atoms): 14 s on 4 vCPUs (AMD EPYC).", "r²SCAN single point, 4 runs (12 atoms): from 26 s (168 k-points, light settings) to 32 s (48 k-points, spin-polarised) on 4 vCPUs (Intel Xeon), summing to 1.9 min.", "r²SCAN single point, 6 runs (12 atoms): from 9 s (144 k-points, spin-polarised, light settings) to 28 s (486 k-points) on 16 vCPUs (Intel Xeon), summing to 89 s.", "r²SCAN relaxation, 5 runs (12 atoms): from 20 s (192 k-points, 5 steps) to 56 s (486 k-points, 5 steps) on 16 vCPUs (Intel Xeon), summing to 2.9 min.", "r²SCAN single point with band energies (12 atoms, 200 k-points, bands at 334 k-points): 18 s on 16 vCPUs (Intel Xeon).", "r²SCAN single point with density of states (12 atoms, 100 k-points, 800-point k-mesh for the density of states): 10 s on 16 vCPUs (AMD EPYC).", "r²SCAN+SOC single point with density of states (12 atoms, 100 k-points, 800-point k-mesh for the density of states): 84 s on 16 vCPUs (Intel Xeon).", "Together these used 1.8 vCPU-hours."]}}